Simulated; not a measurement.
{"formula": "K3ClF6", "space_group": "P2_1/c", "property": "spin–orbit splittings at the band edges", "method": {"name": "r²SCAN with spin–orbit coupling", "program": "dft", "known_error": "In our tests on 11 semiconductors with no atom heavier than tellurium, r²SCAN's split-off energies were typically 5% under the measured ones (in Carrier and Wei, arXiv:cond-mat/0403409), while its gaps are usually too narrow, and its spin splittings have had only one test against measurement (Sakano et al., arXiv:1205.3005)."}, "notes": ["The bands, and so the gap, were made self-consistent with spin–orbit coupling, with no atom moved.", "The crystal has an inversion, which with time reversal keeps every level twofold, so no band's spins are split.", "Coordinates of k are in the reciprocal axes of the conventional cell.", "The remaining notes are on the crystal's structure and ground state.", "The gap of a halide in r²SCAN is typically 25 to 35% too narrow, by our tests."], "values": {"r²SCAN_gap_without_the_coupling_eV": 3.3, "r²SCAN_gap_with_the_coupling_eV": 3.29, "valence_top_at": "zone-boundary point k = (0.5, 0, 0)", "conduction_bottom_at": "near k = (0, 0.42, 0)", "valence_spin_splitting_meV": 0, "valence_spin_splitting_coefficient_α_eV_Å": 0, "conduction_spin_splitting_meV": 0, "conduction_spin_splitting_coefficient_α_eV_Å": 0}, "structure": {"cell": {"a": 4.155, "b": 6.807, "c": 13.551, "beta": 104.02}, "sites": [["K", "2a", 0, 0, 0], ["K", "4e", 0.2062, 0.1556, 0.7318], ["Cl", "2d", 0.5, 0, 0.5], ["F", "4e", 0.1469, 0.1223, 0.418], ["F", "4e", 0.2336, 0.5149, 0.6886], ["F", "4e", 0.3936, 0.7289, 0.9297]], "relaxed_in": "r²SCAN", "starting_structure": "a calculated one from the Alexandria database"}, "ground_state": {"method": "r²SCAN", "program": "dft", "energy_above_hull_meV_per_atom": 39, "magnetic_order": "none"}, "notes_on_the_results": {"notes": ["Without the coupling, neither edge is a threefold level that lies clear of the other bands, so no split-off energy is given."]}, "run_times": {"this_property": ["r²SCAN+SOC single point with band energies (20 atoms, 24 k-points, with a search for the band edges over many further k-points): 32 s on 16 vCPUs (Intel Xeon)."]}}